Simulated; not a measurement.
{"fragment": "CH2NC", "formula": "C2H2N", "face": "NiSi₂(111)", "about": "Part of a network of reactions for the thermal atomic layer deposition of NiSi2 on itself. The slab was cut from the crystal at rev-vdW-DF2's lattice (a = 5.437 Å), and is 10.9 Å thick, with its lowest 50% of atoms held and Si outermost. In rev-vdW-DF2 it had the lowest surface energy of 18 endings of 9 low-index faces that aren't polar, each in its smallest cell, at chemical potentials midway between those of the film's equilibria with its two neighbouring solids. In rev-vdW-DF2's tests of this slab with Cl, CO and an adatom, a finer k-mesh than the energies' moved an energy of adsorption by up to 0.02 eV (2.5%), a wider cell (where the site was the same) by 0.009 eV (1.1%), and more held layers by 0.01 eV (1.2%), where the percentages are of those energies' mean size.", "method": "Plane-wave PAW DFT. rev-vdW-DF2 made the structures and vibrations, from starts that learned potentials proposed, and r²SCAN+rVV10, optB88-vdW and RPBE are single points on those structures. optB88-vdW is close kin to rev-vdW-DF2, so their agreement shows little, and RPBE has no dispersion, so it binds large fragments too weakly. A star marks what is adsorbed. Each fragment is alone in its cell on a clean face, where a film that grows is crowded and rough. Energies are electronic, with no zero-point energy unless they say so. The slab is Ni36Si72, with its lowest 54 atoms held, in a cell of 1.15 nm² by 27.5 Å, with a dipole correction. Its k-mesh is 2×2 shifted for structures and 3×3 shifted for energies, which are extrapolated from a Gaussian smearing of 0.2 eV. Each energy had a search for lower electronic states. rev-vdW-DF2's also tested for a magnet, and the other methods have spin only where it found one. Free molecules and solids were relaxed in rev-vdW-DF2 too, in cells and meshes of their own, and each method has one cutoff for them and the slab. Atoms count as bonded within 1.22 times the sum of their covalent radii plus 0.1 Å, and hollows of different stacking aren't told apart. Wavenumbers are with the slab held still, so by the reduced mass the stretch of a bond to one of its atoms is too low, by up to about half where that atom is much the lighter.", "search": "The learned potential PET-MAD relaxed 112 starts, which were made by docking it at random sites. It then tried 64 changes to the lowest. Another learned potential relaxed 144 more starts. DFT relaxed 2 of the proposed structures.", "known_errors": ["Against 9 binding energies of H, O and small molecules on Ru, Rh and Ir, derived from measurements, the mean absolute error was 0.33 eV (29% of the mean size) in rev-vdW-DF2, 0.49 (43%) in r²SCAN+rVV10, 0.33 (29%) in optB88-vdW and 0.29 (25%) in RPBE. In rev-vdW-DF2, all of them were too strong. RPBE's error is mostly that of NH₃ and two alkanes, which it binds too weakly or not at all. In rev-vdW-DF2, 7 differences between them of over 0.2 eV (0.61 on average) were 25% off, and 100% had the right sign. So rev-vdW-DF2 missed our pass mark (0.2 eV and 25%, with differences under 50% off and 85% right in sign). Trends between faces are barely tested. No measured case had a halogen, a precursor or a large ligand, or was on Mo or a compound.", "A random 75 early fragments were searched again, about three times as hard and from another seed. In rev-vdW-DF2 that found a state over 0.1 eV lower (3% of a mean formation energy) in 6 of them, by at most 0.8 eV. The larger ones among them had had about 50 to 65 starts on PET-MAD, where later ones have 112."], "formation_energy_eV": {"reaction": "2 CH4(g) + NH3(g) → CH2NC* + 4.5 H2(g)", "rev-vdW-DF2": 3.64, "r²SCAN+rVV10": 3.99, "optB88-vdW": 3.55, "RPBE": 4.46, "range": "0.91 eV, 23% of their mean size (0.44 eV without RPBE)", "signs": "agree"}, "in_rev-vdW-DF2": {"bonded": "C to 1 Ni and 1 Si; C to 1 Si", "bonds_to_the_slab_Å": {"C1–Si(s)": [1.83], "C1–Ni(s)": [2.08], "C3–Si(s)": [1.94]}, "own_bonds_Å": {"C1–N2": 1.24, "N2–C3": 1.45, "C3–H4": 1.11, "C3–H5": 1.1}, "bader_charge_e": -1.35, "bader_charges_e": {"C1": -0.05, "N2": -1.12, "C3": -0.26, "H4": 0.05, "H5": 0.05}, "work_function_eV": {"clean": 4.74, "with_it": 4.72}, "d_band_centre_of_the_bonded_atoms_when_clean_eV": -2.67, "largest_move_of_a_slab_atom_Å": 0.12, "structure_Å": "C1 0.00 0.00 1.14; N2 -0.67 -0.50 2.05; C3 -1.23 -1.83 1.94; H4 -0.49 -2.58 2.27; H5 -2.14 -1.94 2.56; Ni(s) 0.37 -0.90 -0.70; Si(s) 0.40 1.44 0.07; Si(s) -1.56 -2.06 0.03"}, "run_times": ["a search for a fragment's poses with the learned potential PET-MAD (113 atoms): 513 s on 16 vCPUs (AMD EPYC).", "relaxations with a learned potential, and not DFT (113 atoms): 8 s on one shared H100.", "rev-vdW-DF2 relaxation of a slab, 3 runs (108 to 113 atoms): 33 to 218 s each on 16 vCPUs (AMD EPYC, Intel Xeon).", "rev-vdW-DF2 single point on a slab, with a search for lower electronic states, 3 runs (108 to 113 atoms): 26 to 305 s each on 16 vCPUs (AMD EPYC).", "r²SCAN+rVV10 single point on a slab, with a search for lower electronic states, 2 runs (108 to 113 atoms): 128 to 229 s each on 16 vCPUs (AMD EPYC).", "optB88-vdW single point on a slab, with a search for lower electronic states, 2 runs (108 to 113 atoms): 47 to 82 s each on 16 vCPUs (AMD EPYC).", "RPBE single point on a slab, with a search for lower electronic states, 2 runs (108 to 113 atoms): 39 to 45 s each on 16 vCPUs (AMD EPYC).", "rev-vdW-DF2 force constants of an adsorbate by finite differences in the DFT code (113 atoms): 442 s on 16 vCPUs (AMD EPYC)."]}